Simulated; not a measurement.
{"formula": "Ba2Sr3Zn7", "space_group": "P-62m", "property": "magnetic moments under pressure", "method": {"name": "r²SCAN, from cells of slightly less and more volume with the shape and atoms relaxed, at 0 K", "program": "dft", "known_error": "In our tests of r²SCAN on three strongly magnetic metals, the net moment's fall with pressure was within 12% of the measured one in two of them, but three times too small in YFe₂, and in 29 crystals whose d ln m/d ln V was 1 or more, another meta-GGA found no magnetic order in half, and typically differed by a factor of two in the rest."}, "caution": "Some of these results are doubtful; see the notes after them.", "values": {"log_moment_slope_with_log_volume": 2.55, "hydrostatic_bulk_modulus_GPa": 28.1}, "structure": {"cell": {"a": 9.767, "c": 4.43}, "sites": [["Ba", "2c", "1/3", "2/3", 0], ["Sr", "3g", 0.2521, 0, 0.5], ["Zn", "1a", 0, 0, 0], ["Zn", "3f", 0.7257, 0, 0], ["Zn", "3g", 0.6034, 0, 0.5]], "relaxed_in": "r²SCAN", "starting_structure": "a calculated one, made by putting other elements into a structure from the Materials Project or the Crystallography Open Database and relaxing it with the learned potential PET-OMat"}, "ground_state": {"method": "r²SCAN", "program": "dft", "energy_above_hull_meV_per_atom": 20, "magnetic_order": "ferromagnetic", "kind_of_order_is_decided_in_this_method": false}, "notes_on_the_results": {"notes": ["With 2% less and more volume (steps of 0.02 in ln V), and the shape and atoms relaxed, in the same magnetic order, the pressure changes by +0.59 and −0.54 GPa, which is a bulk modulus of 28.1 GPa. Each 1% of volume changes a by 0.34% and c by 0.33%.", "The integral of the spin density's size, which is 0.08 μB per atom, changes by −5.65% when squeezed and by +4.54% when stretched, so d ln m/d ln V is 2.55. The net moment changes by −0.005 and 0.000 μB per formula unit.", "Its elastic constants didn't settle whether the structure is mechanically stable, and these results are for it with its symmetry kept.", "The remaining notes are on the crystal's structure and ground state.", "The magnetic order is undecided, since no order with opposed spins was tried. DFT often gives a metal weak moments that the real one lacks, so this one's may not be real."]}, "run_times": {"this_property": ["r²SCAN relaxation in a fixed cell, 7 runs (12 atoms, 275 k-points, spin-polarised): from 57 s (2 steps) to 1.7 min (3 steps) on 16 vCPUs, summing to 9.1 min."]}}